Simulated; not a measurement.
{"series": "A film of tetragonal (P4mm) PbZr₀.₅Ti₀.₅O₃ (001), 17 cation planes thick, at the polar bulk's lattice, between Au(001) electrodes", "what_changes": "the film's endings", "about": "These values are gathered from the members' own records, and the series may have further members that aren't given here. A pair of members is compared in the methods that have both. The methods disagree on it if two put it in opposite orders, each by more than any stated margin, and it's otherwise too close to tell if one is within that margin. Signs are counted likewise. A percentage is null where the mean size is within the margin. Agreement between methods doesn't show that they're right.", "quantities": [{"quantity": "the electron barrier at the top electrode, with the polarisation pointing towards it, with HSE06's band edges, in eV", "methods_and_checks": ["Each is a shorted, periodic stack at 0 K, relaxed in r²SCAN+rVV10 in VASP from one domain, with interfaces that the learned potential PET-MAD proposed. The other methods are single points on that structure. The electrodes are strained onto the film, by amounts and in cells that can differ between members. An alloy is one ordered arrangement. A stack with an electrode of pure Fe, Co or Ni has collinear spin, and any other has no spin, even if it's magnetic. A barrier is the distance from the Fermi level to the film's band edge, extrapolated to its outermost cations along the straight line of the electrostatic potential at its middle's atoms, whose slope is the field. In a polar (001) fluorite that line is fitted with a tail from each face, which falls to 31% a plane, so its field is the one that the middle would have without the faces' distortions. The values with HSE06's edges are r²SCAN+rVV10's, moved by HSE06's shift of the edge in the film's bulk, so for one bulk their changes are r²SCAN+rVV10's own. These ideal interfaces miss our marks against measured ones, which are rough, oxidised and full of defects. Our 52 barriers with HSE06's edges are a mean of 0.6 eV (28%) off, counting three that we couldn't calculate as wholly wrong, and their changes between electrodes 0.47 eV (94%), with 71% of signs right. In GaN the Fermi level always came out too near the valence band, by up to 1.2 eV. In our own tests, HSE06 in the whole stack differed from its edges alone by a mean of 0.15 eV, and by up to 0.7 (25%). An electrode twice as thick moved two stacks' barriers by up to 0.07 eV (3%), and Quantum ESPRESSO matched VASP's PBEsol barriers to a mean of 0.01 eV (under 1%). Faces of nearly the same energy can have very different barriers, and the search can miss a lower one. Between HfO₂, Hf₀.₅Zr₀.₅O₂ and ZrO₂ on one electrode, beyond the usual shift between those films, 30% of the barriers differed by over 0.25 eV (14% of their mean), and the worst by 2.5 eV, which can reverse the change on switching. So such a difference may come from the face that was found, and not from the film or electrode."]}, {"quantity": "the electron barrier at the top electrode, with the polarisation pointing towards it, in eV", "methods_and_checks": ["Each is a shorted, periodic stack at 0 K, relaxed in r²SCAN+rVV10 in VASP from one domain, with interfaces that the learned potential PET-MAD proposed. The other methods are single points on that structure. The electrodes are strained onto the film, by amounts and in cells that can differ between members. An alloy is one ordered arrangement. A stack with an electrode of pure Fe, Co or Ni has collinear spin, and any other has no spin, even if it's magnetic. A barrier is the distance from the Fermi level to the film's band edge, extrapolated to its outermost cations along the straight line of the electrostatic potential at its middle's atoms, whose slope is the field. In a polar (001) fluorite that line is fitted with a tail from each face, which falls to 31% a plane, so its field is the one that the middle would have without the faces' distortions. These ideal interfaces miss our marks against measured ones, which are rough, oxidised and full of defects. Our 52 barriers with HSE06's edges are a mean of 0.6 eV (28%) off, counting three that we couldn't calculate as wholly wrong, and their changes between electrodes 0.47 eV (94%), with 71% of signs right. In GaN the Fermi level always came out too near the valence band, by up to 1.2 eV. In our own tests, HSE06 in the whole stack differed from its edges alone by a mean of 0.15 eV, and by up to 0.7 (25%). An electrode twice as thick moved two stacks' barriers by up to 0.07 eV (3%), and Quantum ESPRESSO matched VASP's PBEsol barriers to a mean of 0.01 eV (under 1%). Faces of nearly the same energy can have very different barriers, and the search can miss a lower one. Between HfO₂, Hf₀.₅Zr₀.₅O₂ and ZrO₂ on one electrode, beyond the usual shift between those films, 30% of the barriers differed by over 0.25 eV (14% of their mean), and the worst by 2.5 eV, which can reverse the change on switching. So such a difference may come from the face that was found, and not from the film or electrode."]}, {"quantity": "the electron barrier at the top electrode, with the polarisation pointing away from it, with HSE06's band edges, in eV", "methods_and_checks": ["Each is a shorted, periodic stack at 0 K, relaxed in r²SCAN+rVV10 in VASP from one domain, with interfaces that the learned potential PET-MAD proposed. The other methods are single points on that structure. The electrodes are strained onto the film, by amounts and in cells that can differ between members. An alloy is one ordered arrangement. A stack with an electrode of pure Fe, Co or Ni has collinear spin, and any other has no spin, even if it's magnetic. A barrier is the distance from the Fermi level to the film's band edge, extrapolated to its outermost cations along the straight line of the electrostatic potential at its middle's atoms, whose slope is the field. In a polar (001) fluorite that line is fitted with a tail from each face, which falls to 31% a plane, so its field is the one that the middle would have without the faces' distortions. The values with HSE06's edges are r²SCAN+rVV10's, moved by HSE06's shift of the edge in the film's bulk, so for one bulk their changes are r²SCAN+rVV10's own. These ideal interfaces miss our marks against measured ones, which are rough, oxidised and full of defects. Our 52 barriers with HSE06's edges are a mean of 0.6 eV (28%) off, counting three that we couldn't calculate as wholly wrong, and their changes between electrodes 0.47 eV (94%), with 71% of signs right. In GaN the Fermi level always came out too near the valence band, by up to 1.2 eV. In our own tests, HSE06 in the whole stack differed from its edges alone by a mean of 0.15 eV, and by up to 0.7 (25%). An electrode twice as thick moved two stacks' barriers by up to 0.07 eV (3%), and Quantum ESPRESSO matched VASP's PBEsol barriers to a mean of 0.01 eV (under 1%). Faces of nearly the same energy can have very different barriers, and the search can miss a lower one. Between HfO₂, Hf₀.₅Zr₀.₅O₂ and ZrO₂ on one electrode, beyond the usual shift between those films, 30% of the barriers differed by over 0.25 eV (14% of their mean), and the worst by 2.5 eV, which can reverse the change on switching. So such a difference may come from the face that was found, and not from the film or electrode."]}, {"quantity": "the electron barrier at the top electrode, with the polarisation pointing away from it, in eV", "methods_and_checks": ["Each is a shorted, periodic stack at 0 K, relaxed in r²SCAN+rVV10 in VASP from one domain, with interfaces that the learned potential PET-MAD proposed. The other methods are single points on that structure. The electrodes are strained onto the film, by amounts and in cells that can differ between members. An alloy is one ordered arrangement. A stack with an electrode of pure Fe, Co or Ni has collinear spin, and any other has no spin, even if it's magnetic. A barrier is the distance from the Fermi level to the film's band edge, extrapolated to its outermost cations along the straight line of the electrostatic potential at its middle's atoms, whose slope is the field. In a polar (001) fluorite that line is fitted with a tail from each face, which falls to 31% a plane, so its field is the one that the middle would have without the faces' distortions. These ideal interfaces miss our marks against measured ones, which are rough, oxidised and full of defects. Our 52 barriers with HSE06's edges are a mean of 0.6 eV (28%) off, counting three that we couldn't calculate as wholly wrong, and their changes between electrodes 0.47 eV (94%), with 71% of signs right. In GaN the Fermi level always came out too near the valence band, by up to 1.2 eV. In our own tests, HSE06 in the whole stack differed from its edges alone by a mean of 0.15 eV, and by up to 0.7 (25%). An electrode twice as thick moved two stacks' barriers by up to 0.07 eV (3%), and Quantum ESPRESSO matched VASP's PBEsol barriers to a mean of 0.01 eV (under 1%). Faces of nearly the same energy can have very different barriers, and the search can miss a lower one. Between HfO₂, Hf₀.₅Zr₀.₅O₂ and ZrO₂ on one electrode, beyond the usual shift between those films, 30% of the barriers differed by over 0.25 eV (14% of their mean), and the worst by 2.5 eV, which can reverse the change on switching. So such a difference may come from the face that was found, and not from the film or electrode."]}, {"quantity": "the upward polarisation in the film's middle, as a share of the bulk's at the same strain, after relaxing from the upward state", "methods_and_checks": ["Each is a shorted, periodic stack at 0 K, relaxed in r²SCAN+rVV10 in VASP from one domain, with interfaces that the learned potential PET-MAD proposed. The other methods are single points on that structure. The electrodes are strained onto the film, by amounts and in cells that can differ between members. An alloy is one ordered arrangement. A stack with an electrode of pure Fe, Co or Ni has collinear spin, and any other has no spin, even if it's magnetic. The barriers' changes on switching also miss our mark. Eight are a mean of 0.7 eV (130%) from measured ones, which is worse than guessing no change. SrRuO₃'s screening length on BaTiO₃ is 2.1 and 3.4 times two measured ones. An electrode twice as thick moved two stacks' changes by 0.05 eV (14 and 10%). Faces of nearly the same energy can have very different barriers, and the search can miss a lower one. Between HfO₂, Hf₀.₅Zr₀.₅O₂ and ZrO₂ on one electrode, beyond the usual shift between those films, 30% of the barriers differed by over 0.25 eV (14% of their mean), and the worst by 2.5 eV, which can reverse the change on switching. So such a difference may come from the face that was found, and not from the film or electrode."], "members": [{"member": "ending in (Zr,Ti)O₂", "note": "It has doubts on the k-mesh.", "r²SCAN+rVV10": 0.89}, {"member": "ending in PbO", "note": "Symmetry holds its faces, which may be at a saddle point. It has doubts on the k-mesh.", "r²SCAN+rVV10": 0.89}]}, {"quantity": "the top electrode's electron barrier with the polarisation pointing away from it, less that with it pointing towards it, in eV", "methods_and_checks": ["Each is a shorted, periodic stack at 0 K, relaxed in r²SCAN+rVV10 in VASP from one domain, with interfaces that the learned potential PET-MAD proposed. The other methods are single points on that structure. The electrodes are strained onto the film, by amounts and in cells that can differ between members. An alloy is one ordered arrangement. A stack with an electrode of pure Fe, Co or Ni has collinear spin, and any other has no spin, even if it's magnetic. A barrier is the distance from the Fermi level to the film's band edge, extrapolated to its outermost cations along the straight line of the electrostatic potential at its middle's atoms, whose slope is the field. In a polar (001) fluorite that line is fitted with a tail from each face, which falls to 31% a plane, so its field is the one that the middle would have without the faces' distortions. A cubic electrode on a perovskite starts from one registry in both polarities, and otherwise each polarity has its own lowest interfaces. A change in their bonding can outweigh the imperfect screening, and reverse the sign. The barriers' changes on switching also miss our mark. Eight are a mean of 0.7 eV (130%) from measured ones, which is worse than guessing no change. SrRuO₃'s screening length on BaTiO₃ is 2.1 and 3.4 times two measured ones. An electrode twice as thick moved two stacks' changes by 0.05 eV (14 and 10%). Faces of nearly the same energy can have very different barriers, and the search can miss a lower one. Between HfO₂, Hf₀.₅Zr₀.₅O₂ and ZrO₂ on one electrode, beyond the usual shift between those films, 30% of the barriers differed by over 0.25 eV (14% of their mean), and the worst by 2.5 eV, which can reverse the change on switching. So such a difference may come from the face that was found, and not from the film or electrode."], "members": [{"member": "ending in (Zr,Ti)O₂", "note": "It has doubts on the k-mesh.", "r²SCAN+rVV10": 1.22, "RPBE": 1.16, "TASK": 1.4}, {"member": "ending in PbO", "note": "Symmetry holds its faces, which may be at a saddle point. It has doubts on the k-mesh."}]}, {"quantity": "the top electrode's effective screening length, in Å", "methods_and_checks": ["Each is a shorted, periodic stack at 0 K, relaxed in r²SCAN+rVV10 in VASP from one domain, with interfaces that the learned potential PET-MAD proposed. The other methods are single points on that structure. The electrodes are strained onto the film, by amounts and in cells that can differ between members. An alloy is one ordered arrangement. A stack with an electrode of pure Fe, Co or Ni has collinear spin, and any other has no spin, even if it's magnetic. A barrier is the distance from the Fermi level to the film's band edge, extrapolated to its outermost cations along the straight line of the electrostatic potential at its middle's atoms, whose slope is the field. In a polar (001) fluorite that line is fitted with a tail from each face, which falls to 31% a plane, so its field is the one that the middle would have without the faces' distortions. The effective screening length is ε₀ times the barrier's change on switching, over the displacement field's. A cubic electrode on a perovskite starts from one registry in both polarities, and otherwise each polarity has its own lowest interfaces. A change in their bonding can outweigh the imperfect screening, and reverse the sign. The barriers' changes on switching also miss our mark. Eight are a mean of 0.7 eV (130%) from measured ones, which is worse than guessing no change. SrRuO₃'s screening length on BaTiO₃ is 2.1 and 3.4 times two measured ones. An electrode twice as thick moved two stacks' changes by 0.05 eV (14 and 10%). Faces of nearly the same energy can have very different barriers, and the search can miss a lower one. Between HfO₂, Hf₀.₅Zr₀.₅O₂ and ZrO₂ on one electrode, beyond the usual shift between those films, 30% of the barriers differed by over 0.25 eV (14% of their mean), and the worst by 2.5 eV, which can reverse the change on switching. So such a difference may come from the face that was found, and not from the film or electrode."], "members": [{"member": "ending in (Zr,Ti)O₂", "note": "It has doubts on the k-mesh.", "r²SCAN+rVV10": 0.073}, {"member": "ending in PbO", "note": "Symmetry holds its faces, which may be at a saddle point. It has doubts on the k-mesh."}]}, {"quantity": "the field along the polarisation, in MV/cm", "methods_and_checks": ["Each is a shorted, periodic stack at 0 K, relaxed in r²SCAN+rVV10 in VASP from one domain, with interfaces that the learned potential PET-MAD proposed. The other methods are single points on that structure. The electrodes are strained onto the film, by amounts and in cells that can differ between members. An alloy is one ordered arrangement. A stack with an electrode of pure Fe, Co or Ni has collinear spin, and any other has no spin, even if it's magnetic. A barrier is the distance from the Fermi level to the film's band edge, extrapolated to its outermost cations along the straight line of the electrostatic potential at its middle's atoms, whose slope is the field. In a polar (001) fluorite that line is fitted with a tail from each face, which falls to 31% a plane, so its field is the one that the middle would have without the faces' distortions. A cubic electrode on a perovskite starts from one registry in both polarities, and otherwise each polarity has its own lowest interfaces. A change in their bonding can outweigh the imperfect screening, and reverse the sign. The barriers' changes on switching also miss our mark. Eight are a mean of 0.7 eV (130%) from measured ones, which is worse than guessing no change. SrRuO₃'s screening length on BaTiO₃ is 2.1 and 3.4 times two measured ones. An electrode twice as thick moved two stacks' changes by 0.05 eV (14 and 10%). Faces of nearly the same energy can have very different barriers, and the search can miss a lower one. Between HfO₂, Hf₀.₅Zr₀.₅O₂ and ZrO₂ on one electrode, beyond the usual shift between those films, 30% of the barriers differed by over 0.25 eV (14% of their mean), and the worst by 2.5 eV, which can reverse the change on switching. So such a difference may come from the face that was found, and not from the film or electrode."], "members": [{"member": "ending in (Zr,Ti)O₂", "note": "It has doubts on the k-mesh.", "r²SCAN+rVV10": -3.62, "PBEsol": -3.36, "LDA": -3.36, "RPBE": -3.44, "TASK": -4.16}, {"member": "ending in PbO", "note": "Symmetry holds its faces, which may be at a saddle point. It has doubts on the k-mesh."}]}]}